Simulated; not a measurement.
{"formula": "Ba8RhPd2Pt", "space_group": "Cmmm", "property": "plasma frequency and Fermi velocity", "method": {"name": "r²SCAN", "program": "The DFT code and BoltzTraP2 26.3.1", "known_error": "In our tests on 28 metals, its plasma frequencies missed the measured ones by 13% in the median and were mostly too high, most of all in the magnets Fe and FeSn, at 1.7 and 2.6 times the measured."}, "notes": ["BoltzTraP2 interpolated the bands from 296 irreducible k-points. The sums over the Fermi surface are at 300 K, without spin–orbit coupling. The plasma frequency is Drude's, unscreened. All electrons are taken to have one mean free path λ, which isn't calculated. Correlations that make electrons heavier are left out."], "structure": {"cell": {"a": 10.562, "b": 10.66, "c": 9.287}, "sites": [["Ba", "4g", 0.2919, 0, 0], ["Ba", "4h", 0.298, 0, 0.5], ["Ba", "8n", 0, 0.1957, 0.2453], ["Rh", "2a", 0, 0, 0], ["Pd", "4l", 0, 0.5, 0.2486], ["Pt", "2d", 0, 0, 0.5]], "relaxed_in": "r²SCAN", "starting_structure": "a calculated one from the Alexandria database"}, "values": {"plasma_frequency_eV": 1.81, "rms_fermi_velocity_1e5_m_per_s": 3.55, "resistivity_times_mean_free_path_1e-16_ohm_m2": 56.1, "lowest_plasma_frequency_eV": 1.73, "highest_plasma_frequency_eV": 1.89, "resistivity_times_mean_free_path_along_best_axis_1e-16_ohm_m2": 50.5, "resistivity_times_mean_free_path_along_worst_axis_1e-16_ohm_m2": 66.6}, "ground_state": {"method": "r²SCAN", "program": "dft", "energy_above_hull_meV_per_atom": 8, "magnetic_order": "none"}, "notes_on_the_results": {"notes": ["The plasma frequency is 1.89 eV along a, 1.81 along b and 1.73 along c, with a root mean square of 1.81. On their own k-mesh, these sums have 0.43 states per eV and atom at the Fermi level.", "The resistivity times λ is 50.5 × 10⁻¹⁶ Ω m² along a, 53.6 along b and 66.6 along c, with a harmonic mean of 56.1.", "The remaining notes are on the crystal's structure and ground state.", "The crystal's relaxation began in space group P2/m with 12 atoms in the primitive cell, and ended within 0.03 Å of the higher symmetry of space group Cmmm."]}, "run_times": {"this_property": ["r²SCAN single point with band energies, 5 runs (12 atoms, 96 k-points): from 17 s (bands at 50 k-points) to 44 s (bands at 320 k-points) on 16 vCPUs (AMD EPYC), summing to 2.6 min.", "BoltzTraP2, band interpolation and Boltzmann transport, 3 runs (12 atoms, 6 bands): from 2 s (50 irreducible k-points) to 3 s (296 irreducible k-points) on 4 vCPUs (AMD EPYC), summing to 7 s.", "Together these used 43 vCPU-minutes."]}}